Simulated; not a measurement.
{"step": "In• + HCl → In–Cl + H", "site": "a dangling bond on In, backed by two P and one O", "place": "0.4 Å into the InP from interface 2, the lower cation-terminated (001) face of InP under Al₂O₃", "stack": "Al₂O₃ on In-terminated InP(001)", "series": ["a molecule that passivates one dangling bond and frees an H atom (at H122, a dangling bond on In, backed by two P and one O) in a stack of Al₂O₃ on In-terminated InP(001), by the molecule", "the step X• + HCl → X–Cl + H (X is the site's own atom), at the dangling bonds in a stack of Al₂O₃ on In-terminated InP(001)"], "model": "The clean cell has 262 atoms and is 11.8 × 11.8 Å in the plane. It repeats 19 Å of InP and 13 Å of amorphous Al₂O₃, with no vacuum. The cell is a periodic stack of 19 Å of InP(001), at its own r²SCAN lattice in the plane, and 13 Å of amorphous Al₂O₃, of about 3.2 g/cm³. The channel's two faces have 34 In–O and 2 In–H bonds. The film has just enough oxygen to close every shell. The learned potentials NEP89 and PET-MAD melted the film and cooled it over about 140 ps, with restraints that kept the faces' chosen bonds, the layers and a small dipole, and kept it from crystallising. It was chosen from several such quenches for a clean gap and a weak field in the channel, in r²SCAN, as Al₂O₃ on cation-terminated In₀.₅Ga₀.₅As(001), whose elements were then changed. r²SCAN made and undid 12 defects in it, to let it settle, and relaxed its atoms and its period. A real interface has many local structures, and this is only one model. The disorder of so small a cell leaves a built-in field of about 0.5 V/nm in the film, in HSE06, which shifts its levels with depth.", "method": "Plane-wave PAW DFT in our DFT code, with waves that fade out about a cutoff of 510 eV and end at 561, the one k-point (¼, ¼, ¼) and 0.01 eV of Gaussian smearing. A model of springs sketched routes for this step, with its possible partners and the sides from which they meet. A learned potential followed those, and proposed 2 routes. The meta-GGA r²SCAN took a single point at each one's top, and relaxed the ends of each, with all atoms free in a fixed lattice. It ran a climbing-image nudged elastic band of five inner images on 1 of them. The screened hybrid HSE06 then relaxed that route's ends and band again. The values in the double range-separated hybrid HISS and the long-range corrected hybrid LC-ωPBE are single points on HSE06's structures. The values in r²SCAN+rVV10 and the GGA RPBE are single points on r²SCAN's structures. The periodic images of each stage's fitted dipole are removed by this study's own model of layered dielectrics. Every functional's start, top and end were solved with a search for lower electronic states. This is one step at one site of one model, and another mechanism can be lower. The energies have no vibrations, tunnelling or temperature.", "known_errors": "Against 10 measured activation energies of H₂'s reaction with dangling bonds and of the H's loss, with zero-point terms, HSE06 was 0.35 eV off on average (16% of their size). That missed our marks, but beat predicting no change between like cases. The others' mean misses were: HISS 0.36 eV (17%), r²SCAN 0.39 eV (18%). At the Si and Ge of a channel, its barriers counted from H₂ in the gas were on average 0.33 eV too low (21%), and its energies to free an H atom 0.48 eV too high (18%). Some of the measured barriers count from H₂ dissolved in the oxide, which could move that first error by 0.1 eV (6%) either way. Those are all in Si, SiGe, SiC or SiO₂, and no other material's, passivant's or step's energy was checked. In 162 cases drawn at random, a wider search from another seed found a top over 0.1 eV lower in r²SCAN for 11, by up to 1.05 eV (65% of its barrier). In 124 cases, VASP's r²SCAN barrier on the same structures differed by 0.01 eV on average (0.9%). A site alone was relaxed once from the clean stack's structure, with no search for lower forms. ", "notes": ["In HSE06 and r²SCAN the H that is given off ends bonded to P10, and not as a free atom.", "In HSE06 and r²SCAN an atom over 5 Å away moves by over 0.4 Å between the ends, so the energies may include a change in the stack itself."], "conventions": "The reaction energy is the end's less the start's. Each is this route's own local minimum, with the reactants or the products side by side, and their lowest form can lie well under it. Atoms keep their numbers in the clean stack, but for added ones and the site's own H, which follow those, and z runs across the layers. Each near atom is given in one periodic image, so a bond may cross the cell's edge. An IAO charge is an atom's charge in our DFT code's intrinsic atomic orbitals.", "bonds_in_HSE06": {"broken": ["Cl263–H264"], "formed": ["In2–Cl263", "In7–O128", "P10–H264"]}, "reverse_barrier_eV": {"HSE06": 1.63, "HISS": 1.73, "LC-ωPBE": 1.87, "r²SCAN": 1.61, "r²SCAN+rVV10": 1.62, "RPBE": 1.47}, "reaction_energy_between_the_separated_parts_eV": {"HSE06": 0.88, "HISS": 0.68, "LC-ωPBE": 0.51, "r²SCAN": 0.72, "r²SCAN+rVV10": 0.47, "RPBE": 1.47}, "agreement_of_the_functionals": {"spread_of_the_barrier": "0.09 eV, or 32% of HSE06's barrier", "all_give_the_reaction_energy_one_sign": true}, "paths": {"HSE06": {"distance_along_it_angstrom": [0.0, 0.66, 1.36, 2.24, 3.23, 4.34, 5.07], "uncorrected_energy_eV": [0.0, 0.08, 0.28, -0.25, -0.98, -1.35, -1.34], "lengths_angstrom": {"In2–Cl263": [3.03, 2.95, 2.65, 2.52, 2.5, 2.5, 2.5], "In7–O128": [3.97, 3.95, 4.2, 3.94, 3.6, 2.95, 2.44], "P10–H264": [2.16, 2.31, 2.44, 1.89, 1.45, 1.41, 1.41], "Cl263–H264": [1.32, 1.31, 1.67, 2.61, 3.14, 3.58, 3.53]}}, "r²SCAN": {"distance_along_it_angstrom": [0.0, 0.58, 1.34, 2.19, 3.39, 4.05, 4.78], "uncorrected_energy_eV": [0.0, 0.07, 0.19, -0.26, -1.08, -1.35, -1.41], "lengths_angstrom": {"In2–Cl263": [3.02, 2.98, 2.69, 2.54, 2.52, 2.51, 2.51], "In7–O128": [3.95, 3.94, 4.2, 3.95, 3.49, 2.97, 2.41], "P10–H264": [2.07, 2.24, 2.5, 1.98, 1.44, 1.42, 1.42], "Cl263–H264": [1.35, 1.33, 1.61, 2.55, 3.15, 3.44, 3.55]}}}, "hydrogen's_vibrations_in_r²SCAN": {"moving_atoms_with_all_others_held": ["H264"], "harmonic_modes_per_cm": {"start": [471, 589, 1942], "top": ["241i", 561, 611], "end": [524, 581, 2347]}, "zero_point_energy_to_add_eV": {"barrier": {"H": -0.113, "D": -0.08}, "reverse_barrier": {"H": -0.141, "D": -0.1}, "reaction_energy": {"H": 0.028, "D": 0.02}}}, "electrons_in_HSE06": {"gap of InP, eV": 1.32, "start": {"iao_charges": {"Cl263": 0.0, "H264": 0.19, "In2": 0.71}, "hirshfeld_spins": {"In7": 0.32, "P15": 0.12, "O117": 0.09, "P10": 0.06}, "localised orbitals over the valence edge of InP": [{"eV": 1.0, "spin": "up", "filling": 1.0, "largest_shares": {"In7": 0.28, "P15": 0.12, "O117": 0.08, "P10": 0.07}}]}, "top": {"iao_charges": {"Cl263": -0.13, "H264": 0.06, "In2": 0.72}, "hirshfeld_spins": {"P10": 0.19, "H264": 0.17, "In7": 0.17, "Cl263": 0.16}, "localised orbitals over the valence edge of InP": [{"eV": 0.13, "spin": "up", "filling": 1.0, "largest_shares": {"P10": 0.21, "H264": 0.2, "Cl263": 0.13, "In7": 0.08}}, {"eV": 1.35, "spin": "down", "filling": 0.0, "largest_shares": {"H264": 0.16, "P10": 0.16, "In7": 0.13, "Cl263": 0.09}}]}, "end": {"iao_charges": {"Cl263": -0.28, "H264": 0.04, "In2": 0.77}, "hirshfeld_spins": {"In7": 0.33, "P15": 0.11, "In23": 0.09, "O117": 0.08}, "localised orbitals over the valence edge of InP": [{"eV": 1.25, "spin": "up", "filling": 1.0, "largest_shares": {"In7": 0.29, "P15": 0.13, "In23": 0.09, "O117": 0.08}}]}}, "ends_in_HSE06": {"start": [{"atom": "Cl263", "bonds_angstrom": {"H264": 1.322}}, {"atom": "H264", "bonds_angstrom": {"Cl263": 1.322}}, {"atom": "In2", "bonds_angstrom": {"O118": 2.05, "P9": 2.505, "P10": 2.553}, "bond_angles_degrees": [101.2, 123.1, 132.3]}], "end": [{"atom": "Cl263", "bonds_angstrom": {"In2": 2.496, "In5": 2.72}, "bond_angles_degrees": [133.8]}, {"atom": "H264", "bonds_angstrom": {"P10": 1.415}}, {"atom": "In2", "bonds_angstrom": {"O118": 2.11, "P9": 2.493, "Cl263": 2.496, "P10": 2.592}, "bond_angles_degrees": [81.8, 101.9, 107.7, 110.1, 120.3, 133.6]}]}, "near_atoms_in_HSE06_angstrom": {"start": {"H264": [-0.54, -0.68, 0.59], "Cl263": [-0.72, -1.4, -0.5], "In7": [1.16, 1.9, -0.08], "P10": [-1.11, 1.12, 1.65], "O117": [2.45, 0.42, -1.17], "O153": [0.37, 0.24, -3.08], "In2": [-3.16, -0.11, 0.76], "In21": [0.34, -0.47, 3.19], "P13": [1.89, -2.01, 1.77], "O127": [0.23, 2.74, -1.73], "In5": [0.58, -3.78, 0.45], "O262": [-1.02, -2.27, -3.03], "Al142": [-1.05, -0.69, -3.78], "O249": [-2.79, -0.53, -3.28], "P15": [1.7, 3.8, 1.85], "O125": [0.55, -4.12, -1.63], "Al258": [-2.85, -2.4, -2.75], "O118": [-4.72, 0.5, -0.42], "O121": [-4.08, -2.1, -1.46], "In20": [-2.59, 2.35, 3.37], "P9": [-4.15, -2.11, 1.89], "O236": [-2.22, -4.19, -2.34], "Al197": [-5.31, -0.81, -1.47], "O128": [4.41, 4.18, -0.2], "In17": [-5.63, -0.56, 3.32]}, "top, those over 0.1 Å from the start": {"H264": [0.0, 0.0, 0.0], "Cl263": [-0.9, -1.36, -0.35], "In7": [0.96, 1.81, -0.07], "P10": [-1.18, 1.16, 1.8], "O117": [2.43, 0.52, -1.12], "In2": [-3.03, -0.19, 0.72], "P15": [1.7, 3.65, 1.77], "In20": [-2.67, 2.39, 3.44]}, "end, those over 0.1 Å from the start": {"H264": [-0.72, 1.71, 1.04], "Cl263": [-1.0, -1.52, -0.34], "In7": [1.99, 2.37, -0.49], "P10": [-1.43, 0.87, 1.94], "O117": [2.65, 0.46, -1.27], "In2": [-3.11, -0.49, 0.51], "O127": [0.36, 2.82, -1.76], "In5": [0.44, -3.72, 0.37], "O262": [-0.98, -2.27, -3.16], "P15": [1.52, 3.71, 1.9], "In20": [-2.74, 2.4, 3.45], "P9": [-4.26, -2.19, 1.93], "O128": [3.97, 3.76, -0.23]}}, "other_routes_in_r²SCAN": ["Its start relaxed to the end's bonds, or most of the way."], "run_times": ["r²SCAN relaxation in our DFT code (262 atoms): 101 s on 16 vCPUs (AMD EPYC).", "r²SCAN single point with a search for lower states in our DFT code, 6 runs (261 to 263 atoms): 168 to 1,423 s each on 16 vCPUs (AMD EPYC, AMD EPYC 9755, Intel Xeon).", "sketches of the reaction's routes from a model of springs: 6 s on 2 vCPUs (AMD EPYC).", "searches for saddles and their ends with a learned potential, and not DFT (263 atoms): 76 s on one shared H100.", "r²SCAN single point in our DFT code, 2 runs (263 atoms): 116 to 145 s each on 16 vCPUs (AMD EPYC).", "r²SCAN relaxation of a reaction's end in our DFT code, 7 runs (261 to 263 atoms): 138 to 2,378 s each on 16 vCPUs (AMD EPYC, Intel Xeon).", "r²SCAN elastic band in our DFT code (263 atoms): 2,993 s on 32 vCPUs (Intel Xeon).", "HSE06 relaxation in our DFT code (262 atoms): 233 s on 32 vCPUs (AMD EPYC).", "HSE06 single point with a search for lower states in our DFT code (262 atoms): 54 s on one H200.", "HSE06 relaxation of a reaction's end in our DFT code, 2 runs (262 to 263 atoms): 264 to 642 s each on 32 vCPUs (AMD EPYC).", "HSE06 relaxation of a reaction's end in our DFT code, 2 runs (261 to 263 atoms): 29 s each on one H100.", "HSE06 elastic band in our DFT code (263 atoms): 311 s on one H100.", "HSE06 single point with a search for lower states in our DFT code, 3 runs (263 atoms): 1,760 to 2,917 s each on 32 vCPUs (Intel Xeon).", "HSE06 single point with a search for lower states in our DFT code, 2 runs (261 to 262 atoms): 45 to 59 s each on one H100.", "HISS single point with a search for lower states in our DFT code, 3 runs (263 atoms): 1,363 to 1,938 s each on 32 vCPUs (AMD EPYC).", "HISS single point with a search for lower states in our DFT code (262 atoms): 61 s on one H200.", "HISS single point with a search for lower states in our DFT code, 2 runs (261 to 262 atoms): 62 to 76 s each on one H100.", "RPBE single point with a search for lower states in our DFT code, 6 runs (261 to 263 atoms): 139 to 2,055 s each on 16 vCPUs (AMD EPYC, AMD EPYC 9755, Intel Xeon, Intel Xeon 6975P-C).", "r²SCAN+rVV10 single point with a search for lower states in our DFT code, 6 runs (261 to 263 atoms): 315 to 2,264 s each on 16 vCPUs (AMD EPYC, Intel Xeon).", "LC-ωPBE single point with a search for lower states in our DFT code, 3 runs (263 atoms): 3,346 to 8,113 s each on 32 vCPUs (AMD EPYC, Intel Xeon).", "LC-ωPBE single point with a search for lower states in our DFT code, 3 runs (261 to 262 atoms): 102 to 170 s each on one H100.", "r²SCAN displacements of hydrogen in our DFT code, 3 runs (263 atoms): 420 to 568 s each on 16 vCPUs (AMD EPYC, Intel Xeon)."]}